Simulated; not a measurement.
{"series": "Guests making the same hops into vacancies of amorphous W₃₆Si₁₄N₅₀, in which only the guest changes", "guest": "Ru", "host": "amorphous W₃₆Si₁₄N₅₀", "what": "One Ru atom on a site of W, hopping into a vacancy of that site's element beside it. A real glass needn't diffuse by vacancies, which can close up, above all when it's warm.", "method": "Plane-wave PAW DFT in our DFT code, in neutral cells at the host's own lattice, with a Gaussian smearing of 0.1 eV and no vibrational terms. r²SCAN relaxed the atoms to about 0.025 eV/Å, and ran climbing-image elastic bands to 0.06, at the one k-point (¼, ¼, ¼) and without the program's default test that a top has only one unstable direction. Its energies are single points with a search for lower electronic states, on a shifted 2×2×2 mesh, with a smooth cutoff centred on 510 eV, and are extrapolated to no smearing. PBEsol and RPBE have the same structures, scaled to the host's volume in that functional, with no relaxation or search of their own, so a very low barrier can come out negative. They start from r²SCAN's state, or for a foreign guest from V to Ni afresh, with a moment on it.", "search": "The learned potential PET-MAD-S 1.6 tried 24 random vacancies, each with up to three of its nearest like atoms. 24 stayed open at both ends of a hop with a barrier, and each took its easiest such hop. r²SCAN ran 12 of them for the host's own atom, and these are among those that it confirmed. So they aren't a fair sample of all its sites, and probably favour that atom over a guest. A guest starts from that atom's band. The potential also relaxed three bowed paths for it, and r²SCAN ran the lowest that went another way, if that was about as low. Other neighbours' hops, and the vacancy's way back round the guest, weren't tried.", "definitions": "The substitution energy is that of exchanging a host atom for the guest, with both elements as reservoirs. It and the binding count from any lower state to which the host relaxed once its atom was put back (host_settled_by_eV). A vacancy's formation energy is against its own element too. The binding is positive where the guest makes the vacancy cheaper to form. The barrier is the path's top over its start. The activation over the host's own atom is the guest's barrier, less that atom's on the same hop and less the binding. An element's reference is its crystal, relaxed in each functional: hexagonal close-packed Ru; body-centred cubic W. A rate is (kT/h) exp(−barrier/kT), with that prefactor assumed, for a guest that is already at the start. It ignores the hop back, and so is no rate of diffusion. Neighbours lie within 0.45 Å of the sum of the two covalent radii. Charges and volumes are Bader's, and are null where the program warned of unstable basins at or beside the guest, and for Be, whose charges proved erratic. Moments are Hirshfeld's, and in a host that is otherwise no magnet a small one on the cell alone may be an artefact. atoms_near lists those within 3.6 Å of the guest, by their x, y and z from it in Å. band is at the one k-point, and gives each image's distance of the guest from its start in Å, and its energy in eV. Of the other bands, an unfinished one was usually stopped as too high, so its top is no saddle, and one to no well ends under 0.05 eV below its top. band's_warnings are the program's own codes. estimated_change_at_a_relaxed_volume_eV comes from the pressures and the bulk modulus, and isn't included in any value.", "lab_check": "This sort of host hasn't been checked. In metallic glasses, changes between guests in the main method's mean activation over the host's own atom missed those in measured activation energies of diffusion by 105% of their size.", "known_errors": "Sites differ, and one guest's barriers in one host scatter by a median 60% of their mean. A missed path leaves a barrier too high. Twice as many bowed paths from another seed moved 48 barriers by a mean of 0.000 eV (0.0% of their mean size). Going from the one k-point to the mesh moved 1309 barriers of voids and vacancies by a mean of 0.05 eV (5% of their mean size), and a 3×3×3 mesh then moved 16 voids' barriers by a mean of 0.02 eV (1% of their mean size). VASP's r²SCAN, on the same structures, differed from 23 barriers by a mean of 0.005 eV (0.5% of their mean size). The test of a top's order left 13 voids' barriers unchanged, 12 of them in metallic glasses. Three more, in trial cells of nitrides, gave no comparison, as the repeat found a lower start. No larger cell was tried.", "the_host": {"cells": "3 periodic cells with no surface, chosen from four or five for a low energy and no strong Bragg peak, though so small a cell can be partly ordered or demixed. Learned potentials quenched them from the melt (NEP89, under 1 GPa, at about 100 K/ps; PET-MAD-S 1.6 at about 200 K/ps), with springs to keep hot anions from pairing. The learned PET-MAD-S 1.6 annealed each briefly and kept whichever of 410 or more local disturbances, swaps of unlike atoms among them, lowered it, and r²SCAN relaxed it to about zero stress. Such a glass can still settle further, and a deposited film can be more porous, less pure or crystalline.", "atoms_in_a_cell": {"N": 56, "Si": 16, "W": 40}, "in_r²SCAN_without_spin": {"density_g_cm3": 10.64, "one_cell's_rough_bulk_modulus_GPa": 210, "states_at_the_Fermi_level_per_eV_and_atom": 0.23}}, "over_the_hops": {"on_W_sites": {"substitution_energy_eV": {"count": 4, "mean": {"PBEsol": 0.16, "RPBE": 0.04}, "r²SCAN's_range": [-0.89], "r²SCAN's_standard_error": 0.38, "methods'_agreement_beyond_0.05_eV": {"on_each_member's_sign": {"agree": 4, "disagree": 0}, "on_each_pair's_order": {"agree": 6, "disagree": 0}}}, "barrier_eV": {"count": 4, "mean": {"r²SCAN": 1.12, "PBEsol": 1.15, "RPBE": 1.05}, "r²SCAN's_range": [0.31], "r²SCAN's_standard_error": 0.45, "methods'_agreement_beyond_0.05_eV": {"on_each_member's_sign": {"agree": 4, "disagree": 0}, "on_each_pair's_order": {"agree": 6, "disagree": 0}}}, "activation_over_the_host's_own_atom_eV": {"count": 2, "mean": {"RPBE": -0.09}, "r²SCAN's_range": [0.47], "r²SCAN's_standard_error": 0.52, "methods'_agreement_beyond_0.05_eV": {"on_each_member's_sign": {"agree": 2, "disagree": 0}, "on_each_pair's_order": {"agree": 1, "disagree": 0}}}}}, "hops": [{"hop": 1, "cell": 1, "between_sites_of": "W", "barrier_eV": {"r²SCAN": 0.31, "PBEsol": 0.36, "RPBE": 0.36}, "end_over_start_eV": {"r²SCAN": -0.37, "PBEsol": -0.35, "RPBE": -0.04}, "substitution_energy_eV": {"r²SCAN": -0.89, "PBEsol": -0.71, "RPBE": -0.81}, "activation_over_the_host's_own_atom_eV": {"r²SCAN": 0.47, "PBEsol": 0.48, "RPBE": 0.41}, "log10_of_the_hop's_rate_per_s": {"100 °C": {"r²SCAN": 8.7, "PBEsol": 8.0, "RPBE": 8.1, "spread": 0.7}, "400 °C": {"r²SCAN": 10.8, "PBEsol": 10.4, "RPBE": 10.5, "spread": 0.4}}, "in_r²SCAN": {"with_no_vacancy": {"distance_from_the_site_Å": 0.2, "neighbours": {"N": {"count": 2, "shortest_Å": 2.3, "mean_Å": 2.34}, "Si": {"count": 3, "shortest_Å": 2.45, "mean_Å": 2.55}, "W": {"count": 4, "shortest_Å": 2.42, "mean_Å": 2.74}}, "charge_e": -0.28, "volume_Å³": 17.4, "moment_μB": 0.0}, "at_the_start": {"neighbours": {"N": {"count": 1, "shortest_Å": 1.97, "mean_Å": 1.97}, "Si": {"count": 3, "shortest_Å": 2.45, "mean_Å": 2.6}, "W": {"count": 5, "shortest_Å": 2.78, "mean_Å": 3.1}}, "charge_e": -0.01, "volume_Å³": 19.7, "moment_μB": 0.2, "cell's_moment_μB": 0.7, "atoms_near": "N -0.58 -1.77 0.65; Si 0.51 1.73 1.65; Si 0.64 -0.60 -2.39; W -2.52 -1.09 0.41; Si 2.26 1.36 -0.98; W 2.54 -1.17 -0.82; W 0.55 -2.74 -0.82; N 1.06 2.05 -2.01; N 2.63 -1.23 1.23; N -2.36 -1.47 -1.74; N 0.65 3.14 0.80; W -2.18 1.23 2.28; N 1.71 1.09 2.76; N -2.43 -0.74 2.39; W -1.59 0.30 -3.13; N -3.48 0.52 -0.25"}, "at_the_top": {"neighbours": {"N": {"count": 1, "shortest_Å": 2.4, "mean_Å": 2.4}, "Si": {"count": 3, "shortest_Å": 2.4, "mean_Å": 2.48}, "W": {"count": 4, "shortest_Å": 2.82, "mean_Å": 3.01}}, "charge_e": -0.13, "volume_Å³": 19.8, "moment_μB": 0.7, "cell's_moment_μB": 1.1, "moment's_size_in_each_method_μB": {"r²SCAN": 0.7, "PBEsol": 0.0, "RPBE": 0.4}, "atoms_near": "N 0.87 1.69 -1.47; Si 0.59 -0.99 -2.10; Si 0.38 1.47 1.97; Si 2.24 1.09 -0.54; N -0.98 -2.33 0.83; W 2.37 -1.49 -0.30; W -2.63 -1.18 0.80; W -1.68 0.06 -2.61; W 0.43 -3.07 -0.40; N -2.47 -1.66 -1.32; N 0.49 2.97 1.28; N 2.52 -1.49 1.68; N -2.62 1.87 -1.57; N 1.56 0.81 3.12"}, "moving_most_across_the_top": "the guest", "at_the_end": {"neighbours": {"N": {"count": 4, "shortest_Å": 2.04, "mean_Å": 2.27}, "Si": {"count": 1, "shortest_Å": 2.3, "mean_Å": 2.3}, "W": {"count": 5, "shortest_Å": 3.01, "mean_Å": 3.23}}, "charge_e": 0.28, "volume_Å³": 18.5, "moment_μB": 0.0}, "jump_Å": 1.83, "neighbours_left_behind": 5, "other_atoms_that_moved_over_1_Å": [], "band": [[0.0, 0.0], [0.2, 0.11], [0.6, 0.33], [0.9, 0.3], [1.2, -0.08], [1.3, -0.4], [1.4, -0.33], [1.6, -0.21], [1.8, -0.31]], "band's_warnings": ["neb_end_point"], "moved_with_spin": false, "rise_in_the_cell's_pressure_from_start_to_top_GPa": 0.3, "estimated_change_at_a_relaxed_volume_eV": {"barrier": -0.01}}}, {"hop": 2, "cell": 1, "between_sites_of": "W", "barrier_eV": {"r²SCAN": 1.33, "PBEsol": 1.18, "RPBE": 1.19}, "end_over_start_eV": {"r²SCAN": 0.25, "PBEsol": 0.09, "RPBE": 0.41}, "substitution_energy_eV": {"PBEsol": 1.2, "RPBE": 0.87}, "log10_of_the_hop's_rate_per_s": {"100 °C": {"r²SCAN": -5.0, "PBEsol": -3.1, "RPBE": -3.2, "spread": 1.9}, "400 °C": {"r²SCAN": 3.2, "PBEsol": 4.3, "RPBE": 4.2, "spread": 1.1}}, "in_r²SCAN": {"with_no_vacancy": {"distance_from_the_site_Å": 0.6, "neighbours": {"N": {"count": 4, "shortest_Å": 2.01, "mean_Å": 2.2}, "Si": {"count": 1, "shortest_Å": 2.35, "mean_Å": 2.35}, "W": {"count": 7, "shortest_Å": 2.72, "mean_Å": 3.08}}, "charge_e": 0.34, "volume_Å³": 15.4, "moment_μB": 0.0}, "at_the_start": {"neighbours": {"N": {"count": 4, "shortest_Å": 2.0, "mean_Å": 2.16}, "Si": {"count": 1, "shortest_Å": 2.51, "mean_Å": 2.51}, "W": {"count": 4, "shortest_Å": 2.6, "mean_Å": 2.79}}, "charge_e": 0.54, "volume_Å³": 14.6, "moment_μB": 0.0, "atoms_near": "N -0.40 -1.77 0.85; N -0.12 1.85 -0.95; N -2.14 0.45 0.32; N 1.42 1.00 1.60; Si 2.45 0.53 0.19; W 1.30 0.82 -2.09; W -1.78 0.99 -1.66; N -1.74 -0.94 -1.79; W -0.69 -2.51 -1.04; W 2.28 -1.52 -1.49; N 2.52 1.90 -0.91; N 1.41 -1.60 2.70; N -1.77 0.07 3.00; N 1.36 -3.09 -0.86; N -0.27 0.81 -3.39; Si 1.30 2.69 1.98"}, "at_the_top": {"neighbours": {"N": {"count": 4, "shortest_Å": 1.93, "mean_Å": 2.12}, "W": {"count": 6, "shortest_Å": 2.76, "mean_Å": 3.07}}, "charge_e": 0.76, "volume_Å³": 15.3, "moment_μB": 0.5, "cell's_moment_μB": 0.6, "moment's_size_in_each_method_μB": {"r²SCAN": 0.5, "PBEsol": 0.0, "RPBE": 0.0}, "atoms_near": "N 0.33 -1.88 -0.29; N -1.62 0.88 -0.61; N 1.63 1.34 0.44; N -0.89 0.55 2.23; W 0.12 -1.70 -2.17; W 1.11 -0.06 2.54; Si 2.79 0.91 -0.81; W 0.74 -2.67 1.50; N 0.58 2.24 -2.21; N -1.15 -0.41 -2.96; W -2.71 1.37 1.05; N 2.39 -1.52 1.55; W -1.14 1.46 -2.65; W -2.73 -0.71 -1.74; N -2.78 -2.12 -0.49"}, "moving_most_across_the_top": "the guest", "at_the_end": {"neighbours": {"N": {"count": 5, "shortest_Å": 2.04, "mean_Å": 2.13}, "W": {"count": 8, "shortest_Å": 2.68, "mean_Å": 3.01}}, "charge_e": 0.77, "volume_Å³": 14.1, "moment_μB": 0.0, "cell's_moment_μB": 0.2}, "jump_Å": 3.05, "neighbours_left_behind": 6, "other_atoms_that_moved_over_1_Å": [], "band": [[0.0, 0.0], [0.0, 0.29], [0.1, 0.42], [0.8, 1.18], [1.2, 1.3], [1.9, 0.91], [2.6, 0.44], [2.8, 0.19], [2.8, 0.33], [3.1, 0.27], [3.0, 0.28]], "band's_warnings": ["neb_end_point"], "moved_with_spin": false, "rise_in_the_cell's_pressure_from_start_to_top_GPa": 0.36, "estimated_change_at_a_relaxed_volume_eV": {"barrier": -0.01}}}, {"hop": 3, "cell": 2, "between_sites_of": "W", "no_binding": "Beside the vacancy the guest led to an arrangement that is lower for the host's own atom too, and that gain would count as binding.", "doubts": ["Some of these results are doubtful; see the notes after them."], "barrier_eV": {"r²SCAN": 0.54, "PBEsol": 0.61, "RPBE": 0.51}, "end_over_start_eV": {"r²SCAN": 0.32, "PBEsol": 0.39, "RPBE": 0.48}, "substitution_energy_eV": {"r²SCAN": 0.14, "PBEsol": 0.2, "RPBE": 0.25}, "log10_of_the_hop's_rate_per_s": {"100 °C": {"r²SCAN": 5.6, "PBEsol": 4.6, "RPBE": 6.0, "spread": 1.4}, "400 °C": {"r²SCAN": 9.1, "PBEsol": 8.6, "RPBE": 9.3, "spread": 0.7}}, "host_settled_by_eV": {"r²SCAN": 0.35}, "in_r²SCAN": {"with_no_vacancy": {"distance_from_the_site_Å": 0.3, "neighbours": {"N": {"count": 3, "shortest_Å": 2.05, "mean_Å": 2.1}, "Si": {"count": 2, "shortest_Å": 2.46, "mean_Å": 2.52}, "W": {"count": 6, "shortest_Å": 2.74, "mean_Å": 2.98}}, "charge_e": 0.17, "volume_Å³": 15.3, "moment_μB": 0.0, "cell's_moment_μB": 0.4}, "at_the_start": {"neighbours": {"N": {"count": 3, "shortest_Å": 1.96, "mean_Å": 2.09}, "Si": {"count": 2, "shortest_Å": 2.51, "mean_Å": 2.53}, "W": {"count": 5, "shortest_Å": 2.81, "mean_Å": 2.98}}, "charge_e": null, "moment_μB": 0.0, "atoms_near": "N 0.89 -1.25 1.22; N -0.36 -1.67 -1.31; N -0.19 0.83 -2.00; Si -1.45 1.88 0.81; Si 0.56 -0.72 -2.38; W -2.58 -0.45 1.01; W 2.37 -1.56 -0.18; N 1.09 1.37 2.25; W -0.06 2.61 -1.24; W 1.61 2.59 0.82; Si -2.03 -1.95 -1.54; W 2.53 -0.07 1.98; N 2.33 -0.88 -2.22; N 2.00 2.42 -1.23; N -2.55 -2.26 0.12"}, "at_the_top": {"neighbours": {"N": {"count": 3, "shortest_Å": 2.02, "mean_Å": 2.18}, "Si": {"count": 1, "shortest_Å": 2.4, "mean_Å": 2.4}, "W": {"count": 6, "shortest_Å": 2.64, "mean_Å": 2.92}}, "charge_e": 0.19, "volume_Å³": 16.9, "moment_μB": 0.6, "cell's_moment_μB": 0.6, "moment's_size_in_each_method_μB": {"r²SCAN": 0.6, "PBEsol": 0.0, "RPBE": 0.0}, "atoms_near": "N 1.83 0.80 -0.34; N -0.60 1.62 1.36; N -0.54 -1.45 1.73; Si -0.61 1.48 -1.79; W -1.92 -1.02 -1.50; W -2.33 1.21 0.43; W 0.90 2.62 0.25; N 1.77 -1.64 -1.56; W -0.95 0.22 2.82; W -2.47 -1.50 0.86; W 3.37 -0.56 -0.61; W 2.36 2.04 -1.80"}, "moving_most_across_the_top": "N, 2.2 Å from the guest", "at_the_end": {"neighbours": {"N": {"count": 4, "shortest_Å": 1.99, "mean_Å": 2.15}, "Si": {"count": 1, "shortest_Å": 2.52, "mean_Å": 2.52}, "W": {"count": 7, "shortest_Å": 2.64, "mean_Å": 3.05}}, "charge_e": 0.46, "volume_Å³": 16.0, "moment_μB": 0.0}, "jump_Å": 2.48, "neighbours_left_behind": 6, "other_atoms_that_moved_over_1_Å": [], "band": [[0.0, 0.0], [0.7, 0.06], [0.8, 0.04], [1.5, 0.62], [2.6, 0.29], [2.7], [2.5, 0.62], [2.5, 0.42]], "moved_with_spin": false, "rise_in_the_cell's_pressure_from_start_to_top_GPa": 0.15, "estimated_change_at_a_relaxed_volume_eV": {"barrier": 0.0}}, "notes_on_the_results": {"doubts": ["The motion across the top is chiefly that of other atoms, so the barrier of the hopping atom's own step may differ.", "The host settled by 0.3 eV around this guest, so its cell is no longer quite the one that other guests met."]}}, {"hop": 4, "cell": 3, "between_sites_of": "W", "no_binding": "Beside the vacancy the guest led to an arrangement that is lower for the host's own atom too, and that gain would count as binding.", "barrier_eV": {"PBEsol": 2.46, "RPBE": 2.16}, "end_over_start_eV": {"r²SCAN": 1.06, "PBEsol": 1.06, "RPBE": 1.1}, "substitution_energy_eV": {"r²SCAN": -0.21, "RPBE": -0.15}, "log10_of_the_hop's_rate_per_s": {"100 °C": {"r²SCAN": -18.2, "PBEsol": -20.3, "RPBE": -16.3, "spread": 4.0}, "400 °C": {"r²SCAN": -4.1, "PBEsol": -5.2, "RPBE": -3.0, "spread": 2.2}}, "host_settled_by_eV": {"r²SCAN": 0.08}, "in_r²SCAN": {"with_no_vacancy": {"distance_from_the_site_Å": 0.4, "neighbours": {"N": {"count": 3, "shortest_Å": 2.04, "mean_Å": 2.1}, "Si": {"count": 1, "shortest_Å": 2.37, "mean_Å": 2.37}, "W": {"count": 5, "shortest_Å": 2.61, "mean_Å": 2.76}}, "charge_e": 0.0, "volume_Å³": 16.3, "moment_μB": 0.0}, "at_the_start": {"neighbours": {"N": {"count": 4, "shortest_Å": 2.04, "mean_Å": 2.09}, "Si": {"count": 2, "shortest_Å": 2.64, "mean_Å": 2.83}, "W": {"count": 4, "shortest_Å": 2.69, "mean_Å": 2.79}}, "charge_e": 0.65, "volume_Å³": 14.0, "moment_μB": 0.0, "atoms_near": "N 1.99 -0.47 0.02; N 0.16 0.42 -2.03; N 0.26 -0.96 1.86; N 0.58 1.97 0.56; Si -0.89 -2.46 0.37; W -1.76 0.99 -1.78; W -1.37 0.08 2.38; W 1.55 -2.22 0.68; W -2.77 -0.89 -0.23; Si -0.84 2.86 0.46; Si 1.13 -0.63 -2.94; N -2.03 2.15 1.57; Si 2.04 2.78 0.60; Si 3.32 -0.53 -1.02; N -3.19 -0.28 1.62"}, "at_the_top": {"neighbours": {"N": {"count": 3, "shortest_Å": 1.91, "mean_Å": 1.95}, "Si": {"count": 1, "shortest_Å": 2.85, "mean_Å": 2.85}, "W": {"count": 3, "shortest_Å": 2.64, "mean_Å": 2.99}}, "charge_e": 0.85, "volume_Å³": 16.6, "moment_μB": 0.6, "cell's_moment_μB": 0.3, "moment's_size_in_each_method_μB": {"r²SCAN": 0.6, "PBEsol": 0.0, "RPBE": 0.0}, "atoms_near": "N -0.34 1.80 -0.54; N -0.58 -1.63 0.89; N 1.23 -1.22 -1.01; W -2.28 -0.45 1.26; N 2.30 1.48 0.22; Si 1.17 2.54 -0.55; W 0.45 -2.85 -0.34; N 1.30 -0.49 2.59; Si -1.84 2.57 -0.70; N -0.72 -0.01 -3.23; N -2.94 1.69 0.36; W -0.31 0.34 3.39; Si 2.45 -1.06 -2.21; Si -1.81 -2.70 -1.27"}, "moving_most_across_the_top": "the guest", "at_the_end": {"neighbours": {"N": {"count": 5, "shortest_Å": 2.0, "mean_Å": 2.09}, "Si": {"count": 1, "shortest_Å": 2.82, "mean_Å": 2.82}, "W": {"count": 3, "shortest_Å": 2.89, "mean_Å": 2.9}}, "charge_e": 1.01, "volume_Å³": 13.8, "moment_μB": 0.2, "cell's_moment_μB": 0.2}, "jump_Å": 2.37, "neighbours_left_behind": 5, "other_atoms_that_moved_over_1_Å": [], "band": [[0.0, 0.0], [0.1, 0.06], [0.7, 1.38], [1.6, 2.38], [2.3], [2.5, 0.97], [2.4, 1.1]], "band's_warnings": ["neb_end_point"], "moved_with_spin": false, "rise_in_the_cell's_pressure_from_start_to_top_GPa": 1.7, "estimated_change_at_a_relaxed_volume_eV": {"barrier": 0.05}}}], "run_times": ["r²SCAN relaxations and elastic bands in our DFT code, for a hop into a vacancy, 8 runs (111 atoms): 37 to 149 s each on one H200.", "searches for lower electronic states, and single points in r²SCAN, PBEsol and RPBE, in our DFT code, 16 runs (111 to 112 atoms): 36 to 118 s each on one H200.", "a search for paths on the learned potential PET-MAD-S 1.6, 4 runs (111 atoms): 431 to 743 s each on 4 vCPUs (AMD EPYC, Intel Xeon).", "r²SCAN relaxations in our DFT code, of a guest on the host's site, 4 runs (112 atoms): 152 to 242 s each on 8 vCPUs (AMD EPYC).", "r²SCAN relaxation of an element's crystal in our DFT code, 2 runs (1 to 2 atoms): 9 to 12 s each on 8 vCPUs (AMD EPYC).", "PBEsol relaxation of an element's crystal in our DFT code, 2 runs (1 to 2 atoms): 7 to 9 s each on 8 vCPUs (AMD EPYC).", "RPBE relaxation of an element's crystal in our DFT code, 2 runs (1 to 2 atoms): 8 s each on 8 vCPUs (AMD EPYC).", "searches for lower electronic states, and single points in r²SCAN, PBEsol and RPBE, in our DFT code (112 atoms): 33 s on one H100."]}